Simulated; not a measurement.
{"formula": "C2H4AlCl4Cu", "space_group": "Pna2_1", "property": "relaxed structure and formation energy", "method": {"name": "r²SCAN+rVV10", "program": "dft", "known_error": "On molecular and organic crystals with hydrogen in our tests, none with a Hubbard U, it put 14 formation energies 0.1 eV per atom below their measured enthalpies, and made volumes 5% too small, on average. Its competing phases and elements may have used any of our builds. Put on one zero, their energies agreed within 0.13 meV per atom in nine of ten, but about one magnetic run in fifty ended in another state."}, "notes": ["The hull is built from a list of measured and predicted phases of these elements, in the same method. Most of those were relaxed by a learned potential and then loosely by DFT, which in a few left the potential's cell as it was.", "In our tests the cohesive energies of 22 transition metals missed by 0.4 eV per atom on average, and a compound carries its elements' errors in proportion.", "The formation energy leaves out zero-point energy, which matters with so much hydrogen.", "An organic compound can lie far above the hull and still keep, since its bonds change only over high barriers.", "The groups are judged by their atoms' distances, and leave out bonds to metals.", "A label such as C1 counts that element's sites, in the structure's order.", "r²SCAN binds monovalent Cu in halides too weakly against divalent Cu and the metal, by 0.3 to 0.5 eV for each Cu atom in our tests against measurement. So it makes the real CuCl, CuBr and CuI unstable, and halides with less Cu too stable.", "r²SCAN+rVV10 puts Cu's and Ag's filled d levels too high, so such a compound's gap is typically 1 to 2 eV too narrow, and can close."], "values": {"formation_energy_eV_per_atom": -0.769, "energy_above_hull_meV_per_atom": 63, "cohesive_energy_eV_per_atom": 3.93, "band_gap_eV": 3.86, "gap_is_direct": false, "least_direct_gap_eV": 3.89, "density_g_per_cm3": 2.21, "volume_Å3_per_atom": 16.32, "magnetic_order": "none", "covalent_groups_of_non_metals_per_formula_unit": {"C2H4": 1}, "dimensions_of_bonding": 1, "is_polar": true, "nearest_neighbours_Å": {"C–H": 1.09, "Cu–C": 2.03, "Al–Cl": 2.11}, "neighbours": {"Cu": "2 C at 2.03 and 2.04 Å (39° apart) and 3 Cl (1 at 2.30, 1 at 2.44 and 1 at 2.55 Å)", "Al": "4 Cl at 2.11 to 2.19 Å [AlCl₄ tetrahedron, angles 106 to 112°]", "C1 and C2": "2 H at 1.09 Å (116 to 117° apart), 1 C at 1.37 Å and 1 Cu at 2.03 to 2.04 Å (C–C–Cu 70°)", "H1, H2, H3 and H4": "1 C at 1.09 Å", "Cl1, Cl3 and Cl4": "1 Al at 2.14 to 2.19 Å and 1 Cu at 2.30 to 2.55 Å (Al–Cl–Cu 102 to 118°)", "Cl2": "1 Al at 2.11 Å"}, "shortest_distances_of_other_pairs_Å": {"Cu–Al": 3.57}, "lowest_mixture_of_other_formulas": [{"formula": "CH4", "space_group": "I-43m", "share_of_atoms": 0.417, "formation_energy_eV_per_atom": -0.258, "structure_is_from": "the Materials Project"}, {"formula": "AlCl3", "space_group": "C2/m", "share_of_atoms": 0.333, "formation_energy_eV_per_atom": -1.856, "structure_is_from": "the Materials Project"}, {"formula": "Cu3Cl4", "space_group": "I-42m", "share_of_atoms": 0.146, "formation_energy_eV_per_atom": -0.725, "structure_is_from": "OQMD"}, {"formula": "C", "share_of_atoms": 0.083}, {"formula": "Cu", "share_of_atoms": 0.021}], "energy_above_that_mixture_meV_per_atom": 63}, "structure": {"cell": {"a": 7.172, "b": 15.785, "c": 6.921}, "sites": [["Cu", "4a", 0.0766, 0.0823, 0], ["Al", "4a", 0.187, 0.1295, 0.509], ["C", "4a", 0.0639, 0.8058, 0.5023], ["C", "4a", 0.1886, 0.8717, 0.5156], ["H", "4a", 0.0175, 0.7722, 0.6306], ["H", "4a", 0.0347, 0.7757, 0.3645], ["H", "4a", 0.2409, 0.3956, 0.8879], ["H", "4a", 0.2566, 0.3917, 0.1545], ["Cl", "4a", 0.0808, 0.9366, 0.0133], ["Cl", "4a", 0.1327, 0.2607, 0.5071], ["Cl", "4a", 0.1683, 0.5902, 0.2672], ["Cl", "4a", 0.1671, 0.5888, 0.7548]], "relaxed_in": "r²SCAN+rVV10", "before_relaxation": {"source": "a measured one from the Crystallography Open Database", "space_group": "Pna2_1", "cell": {"a": 7.306, "b": 16.133, "c": 7.094}, "sites": [["Cu", "4a", 0.0761, 0.0818, 0], ["Al", "4a", 0.186, 0.129, 0.4986], ["C", "4a", 0.0737, 0.8079, 0.4995], ["C", "4a", 0.1909, 0.8703, 0.5035], ["H", "4a", 0.0661, 0.7743, 0.6126], ["H", "4a", 0.0701, 0.7756, 0.3842], ["H", "4a", 0.2364, 0.379, 0.8908], ["H", "4a", 0.2404, 0.3776, 0.1194], ["Cl", "4a", 0.0772, 0.9359, 0.0003], ["Cl", "4a", 0.1328, 0.2573, 0.5033], ["Cl", "4a", 0.1713, 0.5901, 0.2533], ["Cl", "4a", 0.171, 0.5901, 0.7498]]}}, "measured": ["Measured at an unlisted temperature: a = 7.306 Å, b = 16.133 Å and c = 7.094 Å (Journal of the American Chemical Society, 2003; COD 4114139). The relaxed volume is 6.3% smaller. In the measured cell, the relaxed fractional coordinates put every atom but H within 0.09 Å of its measured place, and every H within 0.37 Å. A measured place of H is often rough, above all where it was found with X-rays, which hardly see H and put it too near the atom that it is bonded to."], "notes_on_the_results": {"notes": ["DFT reaches this structure both by itself and after a learned potential has taken the relaxation's first steps. No distortion of lower symmetry was looked for, except any that an order of spins or orbitals brings, so the crystal may be unstable against one.", "Its volume ends 6% smaller than in the measured structure from which it began. The calculation leaves out thermal and zero-point expansion.", "Through its 2 C and 3 Cl, Cu shares corners with 3 Al. Through its 4 Cl, Al shares corners with 3 Cu.", "The strongest bonds, judged by their lengths, form chains, and the shortest contact between those is H–Cl at 3.06 Å. Between atoms other than H it is Cl–Cl at 3.45 Å.", "The formation energy is relative to fcc Cu, fcc Al, graphite, H₂ molecules and Cl₂ molecules.", "No other structure of this formula was found to lie lower.", "No moments survive from a start with parallel spins.", "The band gap is indirect, from the zone-boundary point k = (0.5, 0, 0) to Γ. The least direct gap lies at Γ. Here k is in the reciprocal axes of the conventional cell."]}, "run_times": {"relaxation_and_ground_state": ["The learned potential PET-MAD, first guess at the structure, which DFT may not use (48 atoms): 18 s on 4 vCPUs (Intel Xeon).", "r²SCAN+rVV10 single point, 2 runs (48 atoms, spin-polarised): 20 s (12 k-points) and 24 s (18 k-points) on 16 vCPUs (AMD EPYC).", "r²SCAN+rVV10 relaxation, 4 runs (48 atoms): from 15 s (8 k-points, 5 steps) to 43 s (12 k-points, 14 steps) on 16 vCPUs (AMD EPYC), summing to 1.9 min.", "r²SCAN+rVV10 single point with band energies, 2 runs (48 atoms, 18 k-points): 20 s (bands at 16 k-points) and 37 s (bands at 37 k-points) on 16 vCPUs (AMD EPYC).", "Together these used 58 vCPU-minutes."]}}